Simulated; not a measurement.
{"formula": "Ti3Au4Al", "space_group": "I4/mmm", "property": "Bader charges", "method": {"name": "r²SCAN, with Bader's analysis of the density", "program": "our DFT code", "known_error": "In our tests on over 100 crystals, our DFT code's and VASP's mean charges of an element differed by 0.01 e in the median, and by about 0.3 e at most, in perchlorates, where our DFT code's match a calculation with all the electrons."}, "notes": ["Sites are numbered by element in the order of the structure's list, and are given only where an element's atoms differ by 0.05 e or more.", "A Bader charge is not an oxidation state: in a salt it's usually smaller, and in an alloy it also counts how the atoms share the space.", "Our own script averages the atoms' charges, and gives any maximum of the density on a bond between two like atoms of a non-metal or metalloid to those atoms.", "Electrons between the atoms, as in an electride, count as an atom's unless the density has a maximum there.", "The values leave out spin–orbit coupling.", "The remaining notes are on the crystal's structure and ground state.", "r²SCAN can give a metal moments that are too large, or that the real one lacks, and can choose the wrong order."], "structure": {"cell": {"a": 4.416, "c": 13.8}, "sites": [["Ti", "2a", 0, 0, 0], ["Ti", "4e", 0, 0, 0.2553], ["Au", "8g", 0, 0.5, 0.1168], ["Al", "2b", 0, 0, 0.5]], "relaxed_in": "r²SCAN", "starting_structure": "a calculated one from the Alexandria database"}, "values": {"mean_charges_e": {"Ti": 1.45, "Au": -1.52, "Al": 1.7}, "charges_of_unlike_sites_e": {"Ti1": 1.55, "Ti2": 1.41}, "mean_basin_volumes_Å3": {"Ti": 10.7, "Au": 23.8, "Al": 7.5}}, "ground_state": {"method": "r²SCAN", "program": "our DFT code", "energy_above_hull_meV_per_atom": 58, "magnetic_order": "ferromagnetic"}, "run_times": {"this_property": ["Our DFT code, r²SCAN single point with Bader charges (8 atoms, 784 k-points, spin-polarised): 67 s on 4 vCPUs (Intel Xeon)."]}}